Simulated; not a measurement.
{"guest": "Mo", "face": "NiAl(110)", "about": "Mo in place of Ni, from the face inwards. That bears on whether it gathers at the face of a growing film of NiAl, or is buried in it. The face was cut from the crystal with a = 2.88 Å, with Al and Ni outermost.", "method": "Plane-wave PAW DFT in VASP 6.6.1, with its usual datasets at 450 eV. rev-vdW-DF2 made the structures, from the proposals of the learned potential PET-MAD. RPBE, BEEF-vdW and r²SCAN+rVV10 are single points on those, with all lengths scaled to each one's own lattice. The face is an ideal one, in a small cell with no other defect, and energies are electronic unless they say otherwise. The slab is Al36Ni36, 10.3 Å thick with its lowest 24 atoms held, in a cell of 0.70 nm² by 23.7 Å. Its k-mesh is 3×3 for structures and 4×4 shifted for energies, which are extrapolated from a Gaussian smearing of 0.2 eV, and have a dipole correction. The slab's runs have no spin, and each state was tested for a magnet from one start in rev-vdW-DF2. Against rev-vdW-DF2's, lengths are +1.3% in RPBE, +0.7% in BEEF-vdW, -0.7% in r²SCAN+rVV10. The guest is counted from solid Mo, and the atom that it replaces from ferromagnetic solid Ni, which needn't be in equilibrium with this compound.", "search": "One Ni atom was replaced in each of 3 of its planes. At each site, PET-MAD relaxed 32 starts up to 1.5 Å off the site, and DFT the lowest one or two that stayed within 2.4 Å of it and left the other atoms on theirs. Any structure in which whole planes of the film had slid was set aside, even if lower, since these values are for the unfaulted film. The guest may be lower between the atoms, on top of the face, or where a neighbour has filled the site, none of which is sought here, and nor is any barrier.", "known_errors": ["Our check against measurements, mostly quoted ones, had only lone atoms in pure metals, with no halogen and only two on a lattice site. It added the interstitials' zero-point energies. For the deepest H's energy against the enthalpy of solution in the bulk, in 14 cases (H), rev-vdW-DF2 was off by a mean 0.11 eV (24% of their mean size), and by 21% in the changes between them, which met our mark. The first figure is 42% in RPBE, 52% in BEEF-vdW and 23% in r²SCAN+rVV10. For the face's state against the deepest, beside the enthalpy of segregation, in 15 cases (C, S, Si and H), rev-vdW-DF2 was off by a mean 0.29 eV (23% of their mean size), and by 56% in the changes between them, which missed our mark. The first figure is 25% in RPBE, 25% in BEEF-vdW and 30% in r²SCAN+rVV10. Those on a lattice site were off by 0.70 eV (50%) and 0.75 eV (79%), against measurements that we had marked beforehand as weak.", "In random samples, the differences between a case's states and tops moved by a mean 0.01 eV (1% of their mean size) and at most 0.10 eV, in 174 cases, with two more k-points each way in rev-vdW-DF2. Lone atoms' formation energies then moved by a mean 0.01 eV (1% of their mean size) and at most 0.14 eV, in 171 cases. The Bader charges' grid wasn't tested.", "Our DFT code, a second code with its own datasets, differed on the energies between states and tops by a mean 0.02 eV (1% of their mean size) and at most 0.14 eV, in 122 cases, and in r²SCAN+rVV10 by a mean 0.02 eV (1% of their mean size) and at most 0.15 eV, in 122 cases. It didn't repeat the formation energies.", "On lattice sites, a larger slab moved those differences in rev-vdW-DF2 by a mean 0.11 eV (13% of their mean size) and at most 0.53 eV, in 18 cases, and the formation energies by a mean 0.09 eV (5% of their mean size) and at most 0.59 eV, in 20 cases.", "Between the atoms, a larger slab moved those differences in rev-vdW-DF2 by a mean 0.08 eV (4% of their mean size) and at most 0.37 eV, in 9 cases, and the formation energies by a mean 0.05 eV (4% of their mean size) and at most 0.20 eV, in 9 cases.", "With three times the starts, on the same potential, 1 of 119 states and 1 of 15 tops were new or over 0.05 eV lower."], "sites": [{"site_under_the_outermost_atoms_Å": 0.2, "the_guest_lies": "in the site", "formation_energy_eV": {"rev-vdW-DF2": 1.85, "RPBE": 1.71, "BEEF-vdW": 1.76, "r²SCAN+rVV10": 1.87, "range": "0.16 eV, 9% of their mean size", "signs": "agree"}, "energy_over_that_at_4.2_Å_eV": {"rev-vdW-DF2": 0.1, "RPBE": 0.08, "BEEF-vdW": 0.1, "r²SCAN+rVV10": 0.03, "range": "0.07 eV, of values near zero", "signs": "too near zero to tell"}, "in_rev-vdW-DF2": {"move_off_the_site_Å": 0.24, "height_over_the_clean_face's_outermost_atoms_Å": 0.04, "nearest_neighbours_Å": {"Al": [2.58, 2.58, 2.59, 2.59, 2.59, 2.59], "Ni": [2.91, 2.91, 2.97, 2.97]}, "bader_charge_e": -1.49, "largest_move_of_a_film_atom_Å": 0.11, "it_and_its_neighbours_Å": "Mo 0.00 0.00 0.04; Al 1.46 2.12 0.05; Al -1.46 -2.12 0.05; Al 2.49 -0.71 0.05; Al -2.49 0.71 0.05; Al 0.48 -1.36 -2.11; Al -0.48 1.36 -2.11; Ni -0.98 2.74 -0.16; Ni 0.98 -2.74 -0.16; Ni 1.92 0.68 -2.12; Ni -1.92 -0.68 -2.12"}}, {"site_under_the_outermost_atoms_Å": 2.1, "the_guest_lies": "in the site", "formation_energy_eV": {"rev-vdW-DF2": 2.02, "RPBE": 1.92, "BEEF-vdW": 1.94, "r²SCAN+rVV10": 2.16, "range": "0.24 eV, 12% of their mean size", "signs": "agree"}, "energy_over_that_at_4.2_Å_eV": {"rev-vdW-DF2": 0.27, "RPBE": 0.29, "BEEF-vdW": 0.27, "r²SCAN+rVV10": 0.31, "range": "0.04 eV, 14% of their mean size", "signs": "agree"}, "in_rev-vdW-DF2": {"move_off_the_site_Å": 0.12, "height_over_the_clean_face's_outermost_atoms_Å": -2.03, "nearest_neighbours_Å": {"Al": [2.56, 2.56, 2.56, 2.56, 2.59, 2.59, 2.64, 2.64], "Ni": [2.79, 2.79, 2.93, 2.93, 2.95, 2.95]}, "bader_charge_e": -1.87, "largest_move_of_a_film_atom_Å": 0.16, "it_and_its_neighbours_Å": "Mo 0.00 0.00 -2.03; Al -1.47 -2.09 -2.11; Al 2.46 -0.69 -2.10; Al 1.47 2.09 -2.11; Al -2.46 0.69 -2.10; Al -0.48 1.37 -4.17; Al 0.48 -1.37 -4.17; Al -0.51 1.43 0.14; Al 0.51 -1.43 0.13; Ni 1.93 0.69 -0.13; Ni -1.93 -0.69 -0.13; Ni -0.97 2.76 -2.12; Ni 0.97 -2.76 -2.12; Ni 1.93 0.68 -4.15; Ni -1.93 -0.68 -4.15"}}, {"site_under_the_outermost_atoms_Å": 4.2, "the_guest_lies": "in the site", "formation_energy_eV": {"rev-vdW-DF2": 1.75, "RPBE": 1.63, "BEEF-vdW": 1.66, "r²SCAN+rVV10": 1.84, "range": "0.21 eV, 12% of their mean size", "signs": "agree"}, "in_rev-vdW-DF2": {"move_off_the_site_Å": 0.05, "height_over_the_clean_face's_outermost_atoms_Å": -4.11, "nearest_neighbours_Å": {"Al": [2.55, 2.55, 2.55, 2.55, 2.57, 2.57, 2.57, 2.57], "Ni": [2.89, 2.89, 2.92, 2.92, 2.93, 2.93]}, "bader_charge_e": -2.2, "largest_move_of_a_film_atom_Å": 0.12, "it_and_its_neighbours_Å": "Mo 0.00 0.00 -4.11; Al 2.45 -0.70 -4.14; Al -2.45 0.70 -4.14; Al -1.47 -2.09 -4.13; Al 1.47 2.09 -4.13; Al 0.49 -1.39 -2.01; Al -0.49 1.39 -2.01; Al -0.49 1.40 -6.22; Al 0.49 -1.39 -6.22; Ni -1.93 -0.68 -2.07; Ni 1.93 0.68 -2.07; Ni -1.93 -0.68 -6.20; Ni 1.93 0.68 -6.20; Ni -0.98 2.76 -4.12; Ni 0.98 -2.76 -4.12"}}], "run_times": ["rev-vdW-DF2 single points on a crystal at several volumes in VASP, 3 runs (1 to 2 atoms): 353 to 381 s each on 16 vCPUs (AMD EPYC).", "RPBE single points on a crystal at several volumes in VASP, 3 runs (1 to 2 atoms): 25 to 41 s each on 16 vCPUs (AMD EPYC).", "BEEF-vdW single points on a crystal at several volumes in VASP, 3 runs (1 to 2 atoms): 380 to 420 s each on 16 vCPUs (AMD EPYC).", "r²SCAN+rVV10 single points on a crystal at several volumes in VASP, 3 runs (1 to 2 atoms): 86 to 106 s each on 16 vCPUs (AMD EPYC).", "a search with the learned potential PET-MAD, 4 runs (72 atoms): 53 to 65 s each on 16 vCPUs (AMD EPYC).", "rev-vdW-DF2 relaxation of a slab in VASP, with the learned potential PET-MAD choosing the steps, 5 runs (72 atoms): 561 to 897 s each on 16 vCPUs (AMD EPYC, Intel Xeon).", "rev-vdW-DF2 single point on a slab in VASP, with Bader's charges by critic2, 4 runs (72 atoms): 373 to 599 s each on 16 vCPUs (AMD EPYC, Intel Xeon).", "RPBE, BEEF-vdW and r²SCAN+rVV10 single points on a slab in VASP, 4 runs (72 atoms): 2,386 to 3,185 s each on 16 vCPUs (AMD EPYC, Intel Xeon).", "rev-vdW-DF2 test for spin in VASP, 4 runs (72 atoms): 1,270 to 2,126 s each on 16 vCPUs (AMD EPYC, Intel Xeon)."]}